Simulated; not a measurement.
{"formula": "Mg4Ag2Au", "space_group": "R-3m", "property": "Mössbauer parameters", "of": {"nucleus": "197Au"}, "method": {"name": "r²SCAN", "program": "dft", "known_error": "Those of linear gold(I) were 11 to 38% too small, and those of square-planar gold(III) up to 1.9 mm/s off, most of all where the measured one is near zero."}, "notes": ["Spin–orbit coupling is left out, which can move the gradients at and beside Au. In our tests it moved some heavy elements' by next to nothing, and Bi's in Bi₂Se₃ by over half.", "The line was fitted to shifts from −1.47 to +2.45 mm/s, so one outside that range may be further off."], "values": {"sites": {"Au": {"isomer_shift_mm_per_s": null, "quadrupole_splitting_mm_per_s": -0.02}}}, "structure": {"cell": {"a": 4.623, "c": 22.241}, "sites": [["Mg", "6c", 0, 0, 0.1272], ["Mg", "6c", 0, 0, 0.3774], ["Ag", "6c", 0, 0, 0.2524], ["Au", "3a", 0, 0, 0]], "relaxed_in": "r²SCAN", "starting_structure": "a calculated one from the Alexandria database"}, "ground_state": {"method": "r²SCAN", "program": "dft", "energy_above_hull_meV_per_atom": 75, "magnetic_order": "none"}, "notes_on_the_results": {"notes": ["The parameters are for atoms at rest. Velocities are for the γ ray of 77.3 keV. The splitting has the sign of eQVzz, for the ground level's tabulated quadrupole moment Q of +547 mb (Stone, IAEA, INDC(NDS)-0833, 2021).", "At Au the isomer shift comes out as +3.64 mm/s.", "At Au, a coarser mesh of k-points changes the quadrupole splitting by 0.02 mm/s.", "So its gradient, in 10²¹ V/m², isn't given as a value: Vzz = −0.190 along c (towards a neighbouring Mg) and η = 0.", "By Löwdin's projections in the DFT code, Au's d orbitals hold 9.81 electrons, and dxy + dx²−y² − (dxz + dyz)/2 − dz² is +0.01, with z along the axis of Vzz. These counts move charge from anions to cations, so they compare only between sites with like neighbours, and to about 0.03 electron. A positive imbalance makes Vzz more positive, but uneven p orbitals, which aren't counted, often outweigh it.", "The isomer shift is against a source in Pt, from the density at the nucleus by a straight line that is fitted to the measured shifts of 12 sites. It misses those by nearly a fifth of their range, so the shift isn't given as a value."]}, "run_times": {"this_property": ["r²SCAN single point with electric field gradients (7 atoms, 2,916 k-points): 1.9 min on 4 vCPUs (Intel Xeon).", "r²SCAN single point with electric field gradients on a coarser k-mesh as a check (7 atoms, 1,372 k-points): 14 s on 4 vCPUs (AMD EPYC).", "r²SCAN single point (7 atoms, 864 k-points): 18 s on 4 vCPUs (AMD EPYC).", "Together these used 9.7 vCPU-minutes."]}}